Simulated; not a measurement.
{"formula": "AgCd2GaSe2S2", "space_group": "Cm", "property": "Pockels effect", "method": {"name": "r²SCAN perturbation theory for χ⁽²⁾, the Raman tensors and the Born charges, and r²SCAN+rVV10 finite displacements for the vibrations at Γ, in a clamped cell at 0 K and at low optical frequency", "program": "The DFT code, with our own scripts for combining those by Veithen, Gonze and Ghosez's formula", "known_error": "The error of these figures isn't known, since our tests against measurement counted no such run."}, "notes": ["The remaining notes are on the crystal's structure and ground state.", "r²SCAN+rVV10 puts Cu's and Ag's filled d levels too high, so such a compound's gap is typically 0.6 to 1.1 eV too narrow, and can close."], "caution": "Some of these results are doubtful; see the notes after them.", "values": {"largest_r_pm_per_V": null, "largest_n3r_pm_per_V": null, "largest_n3r_over_the_permittivity_along_the_field_pm_per_V": null}, "structure": {"cell": {"a": 14.988, "b": 4.046, "c": 7.223, "beta": 115.86}, "sites": [["Ag", "2a", 0, 0, 0], ["Cd", "2a", 0.2117, 0, 0.882], ["Cd", "2a", 0.7344, 0, 0.4397], ["Ga", "2a", 0.4801, 0, 0.4591], ["Se", "2a", 0.3009, 0, 0.2993], ["Se", "2a", 0.8032, 0, 0.8294], ["S", "2a", 0.024, 0, 0.6654], ["S", "2a", 0.5487, 0, 0.2384]], "relaxed_in": "r²SCAN+rVV10", "starting_structure": "a calculated one from the Alexandria database"}, "ground_state": {"method": "r²SCAN+rVV10", "program": "dft", "energy_above_hull_meV_per_atom": 84, "magnetic_order": "none"}, "notes_on_the_results": {"notes": ["This run failed a check, so its figures are only in these notes, as calculated, and aren't given as values. In r²SCAN+rVV10 the least direct gap is only 0.40 eV, under our limit of 0.7 eV, below which a response of third order depends strongly on the gap, and may not be converged.", "The electrons' response keeps r²SCAN's own gap, which is about 0.4 eV on its k-mesh, though a mesh can miss the band edges. The cell is clamped, as above its acoustic resonances, so the part that a piezoelectric strain adds is left out.", "r in pm/V, with its electrons' and its ions' parts in brackets, and x along a, y along b and z normal to both: r₄₂ = +8.91 (+9.14, −0.23), r₂₃ = +3.80 (+8.69, −4.89), r₅₃ = −2.47 (−2.37, −0.11), r₁₃ = −2.20 (−0.81, −1.39), r₃₁ = −1.95 (−2.28, +0.33), r₃₃ = +1.75 (+4.02, −2.27), and the other independent entries are smaller.", "The largest coefficient for any polarisation of the light and direction of the field is 9.44 pm/V, for light polarised at θ = 46° from z and φ = 96° from x, and a field at θ = 71° from z and φ = 96° from x. The clamped permittivity along that field is 12.0.", "Of that coefficient, taken as positive, the electrons give +10.7 pm/V and the ions −1.26. The ions' largest parts come from the vibrations at 194 cm⁻¹ (−1.12 pm/V, with its kinetic energy 72% on S and 11% on Ga), 225 cm⁻¹ (+0.52 pm/V, with 87% on S and 10% on Ga) and 353 cm⁻¹ (−0.48 pm/V, with 73% on S and 27% on Ga).", "The electrons' refractive index n at low frequency is 2.590 for light polarised at θ = 76° from z and φ = 180° from x; 2.625 at θ = 14° from z and φ = 0° from x; 2.691 along b (x lies along a, and z is normal to a and b). A field E changes the refractive index n by −n³rE/2.", "The product n³r reaches 177 pm/V, for about the same light and field as r.", "The ratio of n³r to the clamped permittivity along the field reaches 14.8 pm/V, for about the same light and field as r.", "The remaining notes are on the crystal's structure and ground state.", "Learned potentials relaxed some other structures of this formula and put them higher, and DFT didn't calculate them, so one may still be lower."]}, "run_times": {"this_property": ["r²SCAN DFPT Raman tensors and χ⁽²⁾ with their ground state (8 atoms, 48 k-points, 384-point k-mesh for the density and further k-points of its own for the field's response): 9.9 min on 16 vCPUs (AMD EPYC).", "r²SCAN+rVV10 finite-difference Γ-point phonons with their ground state (8 atoms, 200 k-points): 2.6 min on 16 vCPUs (AMD EPYC).", "r²SCAN DFPT permittivity and Born charges with their ground state (8 atoms, 200 k-points, further k-points of its own for the field's response): 3.3 min on 16 vCPUs (Intel Xeon).", "Together these used 4.2 vCPU-hours."]}}